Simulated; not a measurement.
{"formula": "Sr2Ge2Se5", "space_group": "P2_1/c", "property": "electric field gradients and quadrupole couplings", "method": {"name": "r²SCAN+rVV10", "program": "dft", "known_error": "In our tests on 74 crystals, 83 quadrupole couplings of various elements lay typically 10% from the measured ones, and within 25% four times in five, though small ones can be far off."}, "notes": ["The gradients are for atoms at rest. Vzz is the tensor's principal value of largest size. A coupling is the size of eQVzz/h, for the isotope's tabulated quadrupole moment Q (Stone, IAEA, INDC(NDS)-0833, 2021). A site's number counts its element's sites in the structure's order.", "The remaining notes are on the crystal's structure and ground state.", "The gap in r²SCAN+rVV10 is typically 20 to 30% too narrow, by our tests."], "caution": "Some of these results are doubtful; see the notes after them.", "values": {"sites": {"Sr1": {"Vzz_1e21_V_per_m2": 4.32, "asymmetry": 0.42, "isotope": "87Sr", "quadrupole_coupling_size_MHz": 31.8, "highest_NQR_line_MHz": 5.23}, "Sr2": {"Vzz_1e21_V_per_m2": 4.52, "asymmetry": 0.95, "isotope": "87Sr", "quadrupole_coupling_size_MHz": 33.4, "highest_NQR_line_MHz": 5.13}, "Ge1": {"Vzz_1e21_V_per_m2": -9.35, "asymmetry": 0.74, "Vzz_axis": "at 39° to its shortest bond (to Se)", "isotope": "73Ge", "quadrupole_coupling_size_MHz": 44.3, "highest_NQR_line_MHz": 7.04}, "Ge2": {"Vzz_1e21_V_per_m2": 3.78, "asymmetry": 0.92, "Vzz_axis": "at 87° to its shortest bond (to Se)", "isotope": "73Ge", "quadrupole_coupling_size_MHz": 17.9, "highest_NQR_line_MHz": 2.77}, "Se1": {"Vzz_1e21_V_per_m2": 35.6, "asymmetry": 0.15}, "Se2": {"Vzz_1e21_V_per_m2": -32.1, "asymmetry": 0.41}, "Se3": {"Vzz_1e21_V_per_m2": 34.1, "asymmetry": 0.2}, "Se4": {"Vzz_1e21_V_per_m2": 32.1, "asymmetry": 0.15}, "Se5": {"Vzz_1e21_V_per_m2": 31.5, "asymmetry": 0.31}}}, "structure": {"cell": {"a": 8.451, "b": 12.29, "c": 12.094, "beta": 130.58}, "sites": [["Sr", "4e", 0.0142, 0.1625, 0.4685], ["Sr", "4e", 0.4597, 0.6971, 0.5211], ["Ge", "4e", 0.1589, 0.0507, 0.1638], ["Ge", "4e", 0.4861, 0.0195, 0.6879], ["Se", "4e", 0.0656, 0.2056, 0.2214], ["Se", "4e", 0.0996, 0.0887, 0.9406], ["Se", "4e", 0.253, 0.5575, 0.9575], ["Se", "4e", 0.3224, 0.5079, 0.286], ["Se", "4e", 0.4776, 0.7125, 0.7928]], "relaxed_in": "r²SCAN+rVV10", "starting_structure": "a calculated one from the Materials Project"}, "ground_state": {"method": "r²SCAN+rVV10", "program": "dft", "energy_above_hull_meV_per_atom": 0, "magnetic_order": "none"}, "notes_on_the_results": {"notes": ["By Löwdin's projections, Ge1's p orbital along the axis of Vzz holds 0.86 electrons, and the two across it 0.72 each on average; Ge2's p orbital along the axis of Vzz holds 0.75 electrons, and the two across it 0.81 each on average. These counts move charge from anions to cations, so they compare only between sites with like neighbours, and to about 0.03 electron. In our tests an imbalance of under 0.2 electron followed the gradient poorly.", "Where the asymmetry is near 1, Vzz's sign and axis say little."]}, "run_times": {"this_property": ["r²SCAN+rVV10 single point with electric field gradients (36 atoms, 54 k-points): 43 s on 16 vCPUs (AMD EPYC).", "r²SCAN+rVV10 single point (36 atoms, 54 k-points): 72 s on 16 vCPUs (AMD EPYC).", "Together these used 31 vCPU-minutes."]}}